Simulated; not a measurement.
{"formula": "BiSbTe3", "space_group": "P2/m", "property": "a dopant's or impurity's charge states, levels and formation energy", "of": {"defect": "Cd on Sb's site"}, "series": ["Guests on Sb's site in BiSbTe3 (P2/m)", "Cd on Sb's site in different crystals"], "results": {"r²SCAN+rVV10": {"method": {"name": "r²SCAN+rVV10 supercell at one k-point, searched from several starting structures in PBEsol, corrected for its size, and set against HSE06's band edges, with the energies of the states that are stable or nearly so from a larger supercell of 100 atoms at four k-points", "program": "VASP 6.6.1 for the supercells and the alignment of the band edges, and our DFT code for the host's permittivities, gap in HSE06 and competing phases, with our own scripts for the search, the relaxations and the size correction", "known_error": "As it's run here, 23 levels of single acceptors were 0.20 eV from measured ones on average, or 48% of their mean depth, and mostly too deep. It gave no value for 1 more, which may be the harder ones. For impurities of all sorts it missed our pass mark in Ge, since it lacked over a fifth of the levels and it often mistook the change from one guest to another: 29 levels were 24% of the gap off on average, and mostly too high. The tests of the method as it's run here weren't blind: the calculation, and our rules for which values count, were refined after results on those cases had been seen, though nothing was fitted to them. With earlier builds and no larger supercell, a blind test missed our pass mark on 15 acceptors, whose depths were 0.20 eV from measured ones on average (75% of the mean depth), and mostly too large. Formation energies were checked only for 8 interstitial 3d metals in Si, and were 0.43 eV (16%) from measured ones on average, and mostly too low.", "formation_energies": "They are VASP's, all lowered by 0.01 eV, which is our DFT code's difference from it on single points at a charge of −1, each with its own elements. That is because VASP's PAW files here are lighter."}, "values": {"host_band_gap_in_HSE06_eV": 0.6, "stable_charges": [0, -1], "transition_levels": [{"charges": "0/-1", "rests_on": "a hydrogen-like model with r²SCAN's band mass", "above_valence_band_eV": 0.0, "below_conduction_band_eV": 0.6, "kind": "shallow acceptor"}], "formation_energy_with_fermi_level_at_valence_band_top_eV": {"0": 0.43, "-1": 0.43}, "formation_energy_with_fermi_level_in_mid_gap_eV": 0.13, "growth_for_these_energies": {"favours_the_defect": "most", "chemical_potentials_from_elements_at_0_K_eV": {"Cd": -1.03, "Sb": -0.33}, "in_equilibrium_with": ["elemental Te", "solid Sb₂Te₃ from the Materials Project", "solid CdTe from the Materials Project"]}}, "bader_charges": {"method": "Bader's partition of r²SCAN+rVV10's density in our DFT code, on VASP's structures and spins, in units of e. They are usually much smaller than formal charges.", "by_the_cell's_charge": {"−1": {"guest": 0.64, "atom_that_it_replaces": 0.6, "nearest_neighbours": [{"element": "Te", "count": 6, "mean_charge": -0.55, "in_the_perfect_crystal": -0.48}]}}}, "second_code": {"method": "Our DFT code repeated the stable states in r²SCAN+rVV10 as single points on VASP's structures and spins, with its own PAW files and its own energies of the elements. It then searched each for a lower electronic state, with the spin free and the atoms held. The structures, the band edges, any change in a larger supercell and any hydrogen-like estimate are taken from the first calculation, so those aren't checked.", "formation_energy_from_the_elements_in_mid_gap": {"VASP_eV": -0.56, "dft_eV": -0.58, "difference_as_percent": -2.5}, "search_by_charge": {"−1": "It found no state more than 0.05 eV lower."}}}, "HSE06": {"method": {"name": "HSE06 supercell at one k-point, with the atoms relaxed from where r²SCAN+rVV10 left them after a search in PBEsol, and corrected for its size, with r²SCAN+rVV10's changes of energy in a larger supercell of 100 atoms at four k-points", "program": "Our DFT code, after the semilocal runs in VASP 6.6.1, with our own scripts for the search, the relaxations and the size correction", "known_error": "As it's run here, 22 levels of single acceptors were 0.12 eV from measured ones on average, or 29% of their mean depth. It gave no value for 2 more, which may be the harder ones. For impurities of all sorts it missed our pass mark in Ge, since it lacked over a fifth of the levels and it often mistook the change from one guest to another: 30 levels were 24% of the gap off on average, and mostly too high. The tests of the method as it's run here weren't blind: the calculation, and our rules for which values count, were refined after results on those cases had been seen, though nothing was fitted to them."}, "values": {"host_band_gap_eV": 0.63, "stable_charges": [0, -1], "transition_levels": [{"charges": "0/-1", "rests_on": "a hydrogen-like model with r²SCAN's band mass", "above_valence_band_eV": 0.0, "below_conduction_band_eV": 0.63, "kind": "shallow acceptor"}]}}, "DD-RSH-CAM": {"method": {"name": "DD-RSH-CAM supercell at one k-point, with the atoms relaxed from where r²SCAN+rVV10 left them after a search in PBEsol, and corrected for its size, with r²SCAN+rVV10's changes of energy in a larger supercell of 100 atoms at four k-points", "program": "Our DFT code, after the semilocal runs in VASP 6.6.1, with our own scripts for the search, the relaxations and the size correction", "known_error": "As it's run here, 20 levels of single acceptors were 0.53 eV from measured ones on average, or 122% of their mean depth, and mostly too deep. We count that as a miss. It gave no value for 4 more, which may be the harder ones. For impurities of all sorts it missed our pass mark in Ge, since it lacked over a fifth of the levels and it often mistook the change from one guest to another: 30 levels were 23% of the gap off on average, and mostly too high. The tests of the method as it's run here weren't blind: the calculation, and our rules for which values count, were refined after results on those cases had been seen, though nothing was fitted to them."}, "values": {"host_band_gap_eV": 0.47, "stable_charges": [0, -1], "transition_levels": [{"charges": "0/-1", "rests_on": "a hydrogen-like model with r²SCAN's band mass", "above_valence_band_eV": 0.0, "below_conduction_band_eV": 0.47, "kind": "shallow acceptor"}]}}}, "agreement": "The functionals r²SCAN+rVV10, HSE06 and DD-RSH-CAM agree that this defect can turn negative (an acceptor level), and that it is stable at a charge of 0 and −1. A level counts here however deep it is, and needn't dope the crystal. The one level that can be compared is (0/−1): r²SCAN+rVV10, HSE06 and DD-RSH-CAM make it shallow by the same hydrogen-like model, and differ by under 1% of the gap. These results aren't independent: the hybrids start from r²SCAN+rVV10's structures and spins, or from each other's, and try no other charge, and r²SCAN+rVV10 takes HSE06's band edges.", "formation_energy_from_the_elements_in_mid_gap": {"about": "The guest comes from its element at 0 K, and any atom that it replaces returns to its own, so no compound limits their chemical potentials. The Fermi level is in the middle of HSE06's gap, and each method has its own lowest charge there. The elements have r²SCAN's structures and magnetic orders in each method, but for weak moments and moves worth under 0.05 eV, and any change that r²SCAN found in a larger supercell is added in each. Unless it's noted otherwise, the r²SCAN and rev-vdW-DF2 values are VASP's, shifted by our DFT code's difference from it on single points in r²SCAN. The HSE06 value comes from the same code and supercells as its levels, with no dispersion forces. The rev-vdW-DF2 value comes from single points in VASP on r²SCAN's structures and spins, at each charge within 0.5 eV of the lowest in r²SCAN. HSE06's and rev-vdW-DF2's formation energies haven't been checked against measurements.", "r²SCAN+rVV10": {"program": "VASP, shifted towards our DFT code", "charge": -1, "energy_eV": -0.58}, "HSE06": {"program": "our DFT code", "charge": -1, "energy_eV": -0.62, "by_charge_with_fermi_level_at_valence_band_top_eV": {"−1": -0.3}}, "rev-vdW-DF2": {"program": "VASP, shifted towards our DFT code", "charge": -1, "energy_eV": -0.32}, "agreement": {"on_the_sign": "they agree", "spread_eV": 0.3, "spread_as_percent_of_the_mean_size": 59}}, "explaining_quantities": {"about": "These are for the first supercell, and the charges that came out stable, except those whose energy is only an estimate. Each functional relaxes from the last one's structure, and stops once it's predicted to gain under 8 meV more (16 in r²SCAN, after its first step), so distances may be a few hundredths of an Å off its own minimum, or still the last one's. One k-point can split bonds that should be equal, by as much as 6% for a soft centre in a narrow gap, and so a splitting of that size doesn't show a real distortion. A guest's move off its site may be false too. Orbitals are Kohn–Sham ones at the supercell's one k-point, which misses the band edges, and count from that functional's own valence-band top with no correction for the cell's charge, so they aren't transition levels. The nearest atoms needn't all be bonded.", "host_band_edges_on_r²SCAN+rVV10's_structure_with_the_mean_potentials_aligned": {"r²SCAN+rVV10": {"valence_band_top_eV": 0.0, "conduction_band_bottom_eV": 0.44}, "HSE06": {"valence_band_top_eV": -0.16, "conduction_band_bottom_eV": 0.44}}, "host_static_permittivity_in_r²SCAN_principal_values": [27.1, 157.0, 159.9], "r²SCAN+rVV10": {"moments_and_shares": "within VASP's atomic spheres", "nearest_atoms_of_the_replaced_atom_Å": {"Te": [2.98, 3.01, 3.02, 3.19, 3.2, 3.22]}, "by_charge": {"-1": {"no_atom_moved_in_this_functional": true, "nearest_atoms_Å": {"Te": [2.93, 2.94, 2.99, 3.18, 3.24, 3.26]}, "guest_off_its_site_Å": 0.09, "largest_move_of_a_host_atom_Å": 0.06, "the_cell's_moment_μB": 0, "highest_filled_orbital": {"eV": -0.23, "percent_on_the_guest": 1}, "lowest_empty_orbital": {"eV": 0.7, "percent_on_the_guest": 1}}}}, "HSE06": {"moments_and_shares": "Hirshfeld's and Voronoi's, in our DFT code", "nearest_atoms_of_the_replaced_atom_Å": {"Te": [2.96, 2.99, 3.0, 3.18, 3.2, 3.21]}, "by_charge": {"-1": {"nearest_atoms_Å": {"Te": [2.94, 2.96, 2.98, 3.19, 3.24, 3.28]}, "guest_off_its_site_Å": 0.11, "largest_move_of_a_host_atom_Å": 0.09, "the_cell's_moment_μB": 0, "highest_filled_orbital": {"eV": -0.22, "percent_on_the_guest": 1}, "lowest_empty_orbital": {"eV": 0.97, "percent_on_the_guest": 1}}}}, "DD-RSH-CAM": {"moments_and_shares": "Hirshfeld's and Voronoi's, in our DFT code", "nearest_atoms_of_the_replaced_atom_Å": {"Te": [2.97, 3.0, 3.01, 3.19, 3.2, 3.22]}, "by_charge": {"-1": {"nearest_atoms_Å": {"Te": [2.96, 2.98, 3.01, 3.2, 3.25, 3.29]}, "guest_off_its_site_Å": 0.11, "largest_move_of_a_host_atom_Å": 0.09, "the_cell's_moment_μB": 0, "highest_filled_orbital": {"eV": -0.24, "percent_on_the_guest": 1}, "lowest_empty_orbital": {"eV": 0.79, "percent_on_the_guest": 1}}}}}, "structure": {"host": {"relaxed_in": "r²SCAN+rVV10", "relaxed_by": "our DFT code", "cell": {"a": 7.526, "b": 4.339, "c": 10.692, "beta": 103.61}, "sites": [["Bi", "2m", 0.3967, 0, 0.1951], ["Sb", "2n", 0.1013, 0.5, 0.8084], ["Te", "1a", 0, 0, 0], ["Te", "1e", 0.5, 0.5, 0], ["Te", "2m", 0.2064, 0, 0.646], ["Te", "2n", 0.2771, 0.5, 0.3604]], "starting_structure": "an ordered model of a disordered alloy, made by putting other elements into a structure from the Materials Project or the Crystallography Open Database and relaxing it with the learned potential PET-OMat"}, "defect_in_r²SCAN+rVV10": {"supercell_vectors_Å": [[-7.526, 8.678, 0.004], [5.016, 4.339, 10.388], [2.51, 8.678, -10.393]], "the_16_nearest_atoms_from_the_guest_by_charge_Å": {"-1": [["Te", 1.19, -2.16, -1.58], ["Te", 1.17, 2.22, -1.54], ["Te", -2.5, 0.03, -1.64], ["Te", -1.22, -2.08, 2.07], ["Te", -1.21, 2.17, 2.08], ["Te", 2.51, 0.03, 2.08], ["Sb", 0.04, -4.28, 0.07], ["Bi", -3.74, -2.12, 0.05], ["Bi", -3.73, 2.17, 0.04], ["Sb", 0.02, 4.34, 0.08], ["Bi", 3.77, -2.16, 0.05], ["Bi", 3.76, 2.19, 0.05], ["Sb", -2.45, 0.04, 4.06], ["Bi", 1.28, -2.12, 4.13], ["Bi", 1.27, 2.21, 4.12], ["Te", 2.49, 0.04, -4.54]]}}}, "notes": {"on all the methods": ["Charges from +1 to −1 were calculated, in a supercell of 50 atoms whose images lie 11.5 Å apart. There, at one mean-value k-point, away from Γ, VASP relaxed 24 defect structures with PBEsol, and then, with r²SCAN+rVV10, the best at each charge that the defect held. A relaxation stops, often at its first step in the second functional, once it is predicted to gain under 4 meV more in the first or 8 meV in the second (16 after its first step), and that gain is counted. One that runs out of steps may have up to 50 meV left. The size correction (after Kumagai and Oba) uses a static permittivity of 27 to 160 by axis. Across a direct gap of only 0.47 eV that permittivity may be too large, and so the correction too small. It may also be unconverged. Of the structures in PBEsol, 4 began from random distortions, at a charge of −1. Where PBEsol left other forms near the best there, the lowest few were relaxed in r²SCAN+rVV10 too. That stage found no clearly lower state that is counted. Since the first supercell's size can decide between close structures, one more of them, at a charge of −1, was relaxed in r²SCAN+rVV10 in a larger one too. No clearly lower state came of that.", "Only the nearest neighbours are listed, so longer bonds may be left out.", "Every value leaves out spin–orbit coupling, which in r²SCAN+rVV10 narrows the host's gap by 0.35 eV (78%).", "The host was relaxed with its symmetry kept. On a coarser k-mesh that both codes took, VASP's gap with the supercell's PAW files differs from our DFT code's in HSE06 by −0.069 eV (−11.4%), and in DD-RSH-CAM by −0.055 eV (−11.9%). The conduction-band bottom is set by our DFT code's gap, so depths below it from VASP's cells would change by as much against VASP's own.", "DD-RSH-CAM's share of exact exchange comes from the electronic permittivity in r²SCAN, and wasn't made self-consistent. Fitted to the screening in the random-phase approximation on r²SCAN's bands, its inverse range is 1.17 Å⁻¹.", "Spin–orbit coupling closes the host's gap in r²SCAN, or nearly does, and may invert its bands, so that gap's change may understate how far the edges move.", "The search can still miss a lower structure. In 91 settled defects of a random sample, twelve further random starting structures at each charge that they held lowered the least energy at some Fermi level by over 0.1 eV in 11, in r²SCAN's first supercell. The median of those falls was 0.4 eV (17% of the gap), and the largest 1.9 eV. Counting unstable charges too, 27 of 424 states fell by over 0.1 eV. This record's values include no such further random structures.", "To scale any error here, 0.1 eV is 17% of this crystal's gap in HSE06. The tests and other runs of ours that the methods' notes cite mostly used earlier builds of the programs."], "on r²SCAN+rVV10": ["Aligned by the mean electrostatic potential, HSE06's valence-band top lies 0.16 eV below r²SCAN+rVV10's, and its conduction-band bottom 0.01 eV above r²SCAN+rVV10's, whose gap is 0.44 eV with the supercell's settings. Unless it is said below, a deep level stays put while those edges move, so its depth changes by that edge's shift.", "With r²SCAN+rVV10, VASP also relaxed the states that are stable or nearly so in a larger supercell, of 100 atoms whose images lie 15.1 Å apart, and corrected them likewise. That changed their energies by +0.05 eV at −1. In that cell they and the perfect crystal were last relaxed with four k-points in place of one, which by itself changed their energies by up to 0.02 eV. The results include those changes, while the structures are the first cell's. Any other charge takes the change of the nearest one that was repeated. Counting from the valence-band top, the first cell alone gave (0/−1) shallow, under 0.01 eV from the valence-band top by a hydrogen-like model.", "The level (0/−1) is shallow: no deeper state of its hole was found by a search that began in PBEsol, and a hydrogen-like model with a calculated band mass of 0.17 free-electron masses binds it by under 0.01 eV.", "At a charge of −1, it has 6 Te at 2.93 to 3.26 Å, where Sb had 6 Te at 2.99 to 3.21 Å.", "These energies put the crystal 2 meV per atom above its competing phases of other formulas, which is within the functional's error, so it is taken as level with them, which narrows the chemical potentials' range or fixes them.", "With the Fermi level at the valence-band top, the formation energy is 1.23 eV at a charge of +1. By these runs that charge is never stable, and in a larger cell the defect may not keep it.", "With the Fermi level less than 0.18 eV below the conduction-band bottom its energy is below zero, so it would form until it had pushed the Fermi level back.", "The chemical potentials rest on energies at 0 K in r²SCAN+rVV10, by our DFT code, of the elements, the host and any competing phases, each relaxed within its symmetry and searched for lower magnetic states in small cells. Those phases were picked from lists of known and predicted crystals by earlier calculations and learned potentials' estimates, so one may have been missed. Unmeasured cells that seem to be only the host with a little of the guest weren't counted."], "on HSE06": ["Our DFT code then relaxed the perfect cell and three of the defect's structures in HSE06, on the same lattice but without dispersion forces. The perfect cell's atoms moved by up to 0.05 Å, which gained 0.05 eV, and the defect's structures were given the same moves beforehand. The valence-band top and the gap of 0.63 eV are HSE06's by our DFT code for the crystal's own cell, whose atoms were relaxed likewise, but on a k-mesh and with its symmetry kept. That widened the gap by 0.03 eV.", "At each structure's end our DFT code searched for a lower electronic state, with the net spin free. The atoms were held in that search, so it can miss a state that is lower only once they have moved. For the states that count it found none more than 0.03 eV lower.", "With r²SCAN+rVV10, VASP also relaxed the states that are stable or nearly so in a larger supercell, of 100 atoms whose images lie 15.1 Å apart, and corrected them likewise. That changed their energies by +0.05 eV at −1. In that cell they and the perfect crystal were last relaxed with four k-points in place of one, which by itself changed their energies by up to 0.02 eV. HSE06 wasn't run in that cell, and its energies at those charges are given the same changes. Any other charge takes the change of the nearest one that was repeated.", "As the Fermi level rises through the gap, the defect's charge goes from 0 to −1. (0/−1) is shallow: no deeper state of its hole was found, and a hydrogen-like model with a calculated band mass of 0.17 free-electron masses binds it by under 0.01 eV. No positive state was found to be stable in the gap (though the crossing (+1/−1) lies only 0.30 eV inside the valence band).", "Counting from the valence-band top, the study from r²SCAN+rVV10's energies, in HSE06's gap of 0.60 eV on r²SCAN's structure, has (0/−1) shallow, under 0.01 eV from the valence-band top by a hydrogen-like model.", "At a charge of −1, it has 6 Te at 2.94 to 3.28 Å, where Sb had 6 Te at 2.96 to 3.20 Å.", "At a charge of +1 it can rearrange, but the best such structure that was found misses being stable by 0.59 eV where it comes nearest: it has 6 Te at 2.91 to 3.39 Å, where Sb had 6 Te at 2.96 to 3.20 Å, and lies 0.5 Å off the site, and 2 Te atoms have moved 0.7 to 0.9 Å off their sites, and two Te have formed a bond of 2.80 Å.", "In HSE06 some of the charge is in a band at a charge of 0, so that state is left out.", "The defect's own relaxation in HSE06 gained 0.05 eV at +1 and 0.01 eV at −1.", "These further numbers aren't settled. A state at a charge of 0 isn't counted, since some of the charge is in a band. If it is counted, then by HSE06's own states, at +1, 0 and −1, (0/−1) lies 0.11 eV inside the valence band. The energy of so spread a hole depends on the cell. At its one k-point, the perfect crystal's highest filled level lies 0.21 eV below the valence-band top, and the hole gains up to 0.08 eV by exchange with itself.", "A shallow level's depth isn't the hybrid's own, since the model takes the mass and permittivity that the study in r²SCAN used."], "on DD-RSH-CAM": ["Our DFT code then relaxed the perfect cell and three of the defect's structures in DD-RSH-CAM, on the same lattice but without dispersion forces. The perfect cell's atoms moved by up to 0.02 Å, which gained 0.00 eV, and the defect's structures were given the same moves beforehand. The valence-band top and the gap of 0.47 eV are DD-RSH-CAM's by our DFT code for the crystal's own cell, whose atoms were relaxed likewise, but on a k-mesh and with its symmetry kept. That widened the gap by 0.01 eV. DD-RSH-CAM's share of exact exchange falls from 100% at short range to 3% at long range, which is the inverse of the crystal's electronic permittivity, and is half way between at 0.4 Å.", "At each structure's end our DFT code searched for a lower electronic state, with the net spin free. The atoms were held in that search, so it can miss a state that is lower only once they have moved. For the states that count it found none more than 0.03 eV lower.", "With r²SCAN+rVV10, VASP also relaxed the states that are stable or nearly so in a larger supercell, of 100 atoms whose images lie 15.1 Å apart, and corrected them likewise. That changed their energies by +0.05 eV at −1. In that cell they and the perfect crystal were last relaxed with four k-points in place of one, which by itself changed their energies by up to 0.02 eV. DD-RSH-CAM wasn't run in that cell, and its energies at those charges are given the same changes. Any other charge takes the change of the nearest one that was repeated.", "As the Fermi level rises through the gap, the defect's charge goes from 0 to −1. (0/−1) is shallow: no deeper state of its hole was found, and a hydrogen-like model with a calculated band mass of 0.17 free-electron masses binds it by under 0.01 eV. No positive state was found to be stable in the gap (though the crossing (+1/−1) lies only 0.45 eV inside the valence band).", "Counting from the valence-band top, the study from r²SCAN+rVV10's energies, in HSE06's gap of 0.6 eV, has (0/−1) shallow, under 0.01 eV from the valence-band top by a hydrogen-like model.", "At a charge of −1, it has 6 Te at 2.96 to 3.29 Å, where Sb had 6 Te at 2.98 to 3.21 Å.", "In DD-RSH-CAM some of the charge is in a band at a charge of 0, so that state is left out.", "The defect's own relaxation in DD-RSH-CAM gained 0.02 eV at +1 and 0.01 eV at −1.", "These further numbers aren't settled. A state at a charge of 0 isn't counted, since some of the charge is in a band. If it is counted, then by DD-RSH-CAM's own states, at +1, 0 and −1, (0/−1) lies 0.15 eV inside the valence band. The energy of so spread a hole depends on the cell. At its one k-point, the perfect crystal's highest filled level lies 0.23 eV below the valence-band top, and the hole gains up to 0.06 eV by exchange with itself.", "A shallow level's depth isn't the hybrid's own, since the model takes the mass and permittivity that the study in r²SCAN used."]}, "run_times": ["HSE06 single point, with a search for lower states, in our DFT code (50 atoms): 13 s on one H100.", "HSE06 relaxation, with a search for lower states, in our DFT code, 4 runs (50 atoms): 161 to 487 s each on 8 vCPUs (AMD EPYC, Intel Xeon).", "HSE06 band edges of the host in our DFT code (10 atoms): 12 s on 16 vCPUs (AMD EPYC).", "HSE06 relaxation of the host's own cell in our DFT code (10 atoms): 47 s on 8 vCPUs (AMD EPYC).", "HSE06 band edges of the host in our DFT code (10 atoms): 24 s on 8 vCPUs (AMD EPYC).", "DD-RSH-CAM single point, with a search for lower states, in our DFT code (50 atoms): 219 s on 8 vCPUs (AMD EPYC).", "DD-RSH-CAM relaxation, with a search for lower states, in our DFT code, 4 runs (50 atoms): 155 to 575 s each on 8 vCPUs (AMD EPYC).", "DD-RSH-CAM band edges of the host in our DFT code (10 atoms): 14 s on 16 vCPUs (AMD EPYC).", "DD-RSH-CAM relaxation of the host's own cell in our DFT code (10 atoms): 58 s on 8 vCPUs (AMD EPYC).", "DD-RSH-CAM band edges of the host in our DFT code (10 atoms): 74 s on 8 vCPUs (Intel Xeon).", "HSE06 single point of a reference in our DFT code, 2 runs (2 atoms): 17 to 18 s each on 8 vCPUs (AMD EPYC).", "r²SCAN+rVV10 single point, with a search for lower states, in our DFT code, 2 runs (50 atoms): 57 to 76 s each on 8 vCPUs (AMD EPYC, Intel Xeon).", "r²SCAN+rVV10 single point of a reference in our DFT code, 2 runs (2 atoms): 4 to 18 s each on 8 vCPUs (AMD EPYC, Intel Xeon)."]}